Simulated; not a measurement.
{"formula": "Fr2B12H12", "space_group": "Fm-3", "property": "refractive index and optical absorption", "method": {"name": "r²SCAN by independent particles, moved to HSE06's gap, without excitons, local fields, phonons or spin–orbit coupling", "program": "dft", "known_error": "In our tests on 54 crystals with direct gaps over 1.2 eV, it missed the refractive index measured below the gap by 3% on average, while Abbe numbers were about a quarter too high, and absorption near the edge was often only half the measured."}, "notes": ["The onsets share the error of HSE06's gap. In our tests on 19 crystals other than halides to which it gave over 6 eV, HSE06 missed the measured gap, mostly an edge of absorption, by 0.65 eV on average, and was usually too narrow.", "The remaining notes are on the crystal's structure and ground state.", "Nearly all the compounds of Fr from which the hull is built are copies of like elements' compounds, so a missing competing phase is likelier than usual.", "The gap in r²SCAN is typically 20 to 30% too narrow, by our tests."], "values": {"refractive_index_at_long_wavelengths": 1.66, "electronic_permittivity": 2.77, "refractive_index_at_589_nm": 1.69, "abbe_number": 42, "onset_of_direct_absorption_at_1_per_μm_eV": 6.88, "onset_above_band_gap_eV": 0.65, "onset_of_direct_absorption_at_10_per_μm_eV": 7.32, "direct_absorption_at_589_nm_per_μm": 0, "efficiency_of_an_ideal_solar_cell_0.5_μm_thick_by_direct_absorption_percent": 0.0}, "structure": {"cell": {"a": 11.463}, "sites": [["Fr", "8c", 0.25, 0.25, 0.25], ["B", "48h", 0, 0.0774, 0.1254], ["H", "48h", 0, 0.1317, 0.2147]], "relaxed_in": "r²SCAN", "starting_structure": "a guess, made by putting other elements into another crystal's structure, with its cell estimated from like compounds, by learned potentials and a fit to DFT's volumes"}, "ground_state": {"method": "r²SCAN", "program": "dft", "energy_above_hull_meV_per_atom": 0, "magnetic_order": "none"}, "notes_on_the_results": {"notes": ["Every transition is moved up by 0.52 eV, which makes the least direct gap 6.22 eV, as in HSE06. That is also its band gap.", "The transition across r²SCAN's least direct gap, at Γ, is forbidden or nearly so: its Kane energy 2|p|²/m is under 0.01 eV. The first transition at that point whose mean Kane energy is 1 eV or more lies 1.63 eV higher.", "Direct absorption that is under 1 per μm, but can still matter in a thick piece, begins at the least direct gap of 6.22 eV.", "Up to 13 eV, the mean ε₂, smoothed by 0.1 eV, has peaks of 9.4 at 7.9 eV, 3.2 at 9.0 eV, 4.5 at 10.0 eV and 3.2 at 12.7 eV."]}, "run_times": {"this_property": ["HSE06 single point with band energies (26 atoms, 16 k-points, bands at 1 k-point): 7 s on 16 vCPUs (AMD EPYC).", "r²SCAN single point with independent-particle optics, 2 runs (26 atoms, 4×4×4 k-mesh): 10 s (1 k-point for the optics, 55 empty bands) and 85 s (86 empty bands, k·p interpolation between the k-points) on 4 vCPUs (AMD EPYC).", "Together these used 8.2 vCPU-minutes."]}}